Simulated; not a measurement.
{"formula": "Ag2BeSiSe4", "space_group": "I-4", "property": "point defect", "of": {"defect": "interstitial H"}, "method": {"name": "r²SCAN supercell at one k-point, searched from several starting structures in PBEsol, corrected for its size, and set against HSE06's band edges", "program": "VASP 6.6.1, with our DFT code for the band edges and the permittivity, and pydefect 0.10.1 for the correction", "known_error": "Hydrogen's levels were 0.07 eV from measured ones on average in eight semiconductors; formation energies were 0.5 eV off for Schottky and Frenkel pairs, nearly all in halides, and a like calculation of neutral oxygen vacancies was 0.8 eV off."}, "notes": ["Charges from +1 to −1 were calculated, in a supercell of 48 atoms whose images lie 10.7 Å apart. There, at one mean-value k-point, away from Γ, VASP relaxed ten defect structures with PBEsol, and then, with r²SCAN, the best at each charge that the defect held. A relaxation stops, often at its first step in the second functional, once it is predicted to gain under 4 meV more in the first or 8 meV in the second, and that gain is counted. One that runs out of steps may have up to 50 meV left. The size correction (after Kumagai and Oba) uses a static permittivity of 8.9 to 9.6 by axis.", "H₂ is taken as no richer than at 1000 K and 1 bar, and all else is at 0 K.", "Only its likeliest places were calculated, so a lower one may have been missed. Only the nearest neighbours are listed, so longer bonds may be left out. HSE06 often makes so wide a gap too narrow, by a few tenths of an eV or, in the widest, by over 2 eV, so levels may lie further from one edge or both than is given, and one just inside the true gap may be missed. The edges' error also passes into the formation energies of charged states, and of those with a shallow or localised carrier.", "The remaining notes are on the crystal's structure and ground state.", "r²SCAN puts Cu's and Ag's filled d levels too high, so such a compound's gap is typically 0.6 to 1.1 eV too narrow, and can close."], "values": {"host_band_gap_eV": 2.44, "stable_charges": [1, -1], "transition_levels": [{"charges": "+1/-1", "above_valence_band_eV": 1.28, "below_conduction_band_eV": 1.16}], "formation_energy_with_fermi_level_at_valence_band_top_eV": {"+1": 0.67, "0": 2.44, "-1": 3.24}, "formation_energy_with_fermi_level_in_mid_gap_eV": 1.89, "growth_for_these_energies": {"favours_the_defect": "most", "chemical_potentials_from_elements_at_0_K_eV": {"H": -0.71}, "in_equilibrium_with": ["H₂ gas at 1000 K and 1 bar"]}, "capture_of_a_carrier": {"charge_before": 0, "captures": "electron", "zero_phonon_line_eV": 1.65, "relaxation_energy_eV": 0.52, "mean_phonon_energy_meV": 92, "huang_rhys_factor": null, "classical_barrier_to_nonradiative_capture_eV": 0.6, "emission_peak_if_radiative_eV": 1.12, "emission_width_at_300_K_eV": 0.53}}, "structure": {"cell": {"a": 5.907, "c": 10.243}, "sites": [["Ag", "2a", 0, 0, 0], ["Ag", "2c", 0, 0.5, 0.25], ["Be", "2b", 0, 0, 0.5], ["Si", "2d", 0, 0.5, 0.75], ["Se", "8g", 0.1946, 0.2484, 0.6219]], "relaxed_in": "r²SCAN", "starting_structure": "a calculated one from the Alexandria database"}, "ground_state": {"method": "r²SCAN", "program": "our DFT code", "energy_above_hull_meV_per_atom": 17, "magnetic_order": "none"}, "notes_on_the_results": {"notes": ["Aligned by the mean electrostatic potential, HSE06's valence-band top lies 0.39 eV below r²SCAN's, and its conduction-band bottom 0.17 eV above r²SCAN's, whose gap is 1.87 eV with the supercell's settings. Unless it is said below, a deep level stays put while those edges move, so its depth changes by that edge's shift.", "The level (+1/−1) takes more than one electron at once (negative U), and there the charge 0 lies 0.49 eV higher.", "At a charge of +1, it has 1 Se at 1.53 Å, and one Ag atom has moved 0.7 Å away from it. At a charge of −1, it has 1 Si at 1.47 Å.", "At a charge of 0 the defect can capture an electron from the conduction-band bottom, which frees 1.65 eV. The atoms then move, by 6.3 amu^½ Å in mass-weighted distance, and give 0.52 eV to phonons, so the emission peaks at 1.12 eV. Of that relaxation, 0.10 eV is the correction for the cell's size, mostly for the ions' polarisation beyond it. The motion and its forces are only those within the cell. By the forces that set off that motion, the phonons' mean energy is 92 meV, and so the Huang–Rhys factor is 5.7. That makes the band 0.52 eV wide at half its height in the cold, and 0.53 eV at 300 K. The two states' parabolas cross 0.60 eV up, which is the classical barrier to capture without light. Any error in HSE06's gap passes into these energies. This capture is at the level (0/−1), 0.79 eV above the valence-band top and 1.65 eV below the conduction-band bottom. That isn't among the levels above, since the state at a charge of 0 misses being stable by 0.49 eV where it comes nearest. In that state, with one unpaired electron and 61% of the atoms' spin on two Se, one Ag and one H, it has 1 Si at 1.66 Å and 1 Ag at 1.98 Å. Stiff modes rule the phonons' mean energy, and far softer ones the atoms' motion, so that Huang–Rhys factor can't be trusted. In our tests in GaN, this method's emission peaks were 0.15 to 0.9 eV too low."]}, "run_times": {"this_property": ["Our DFT code, r²SCAN single point (8 atoms, 4×4×4 k-mesh): 11 s on 4 vCPUs (AMD EPYC).", "Our DFT code, HSE06 single point with band energies (8 atoms, 4×4×4 k-mesh, bands at 2 k-points): 35 s on 16 vCPUs (AMD EPYC).", "Our DFT code, r²SCAN single point with band energies (8 atoms, 5×5×5 k-mesh, bands at 4 k-points): 9 s on 4 vCPUs (AMD EPYC).", "Our DFT code, r²SCAN DFPT Γ-point phonons, permittivity and Born charges with their ground state (8 atoms, 5×5×5 k-mesh, further k-points of its own for the field's response): 58 s on 16 vCPUs (AMD EPYC).", "pydefect, finite-size charge corrections, 16 runs: 2 to 4 s each on 4 vCPUs, summing to 37 s.", "Its runs, timed or not, include those on the perfect crystal, and any on an element, but not those behind its hull of competing phases."]}}